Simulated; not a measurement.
{"formula": "GeSe", "space_group": "I4/m", "property": "band gap", "method": {"name": "HSE06, without phonons or spin–orbit coupling, but for the values that name the coupling", "program": "dft", "known_error": "In our tests on 150 semiconductors to which it gave 1 to 4 eV, HSE06 missed the measured gap by 0.3 eV on average, and was up to about 1 eV too narrow in ionic ones."}, "notes": ["HSE06's band edges were sought on its k-mesh, at points where the ground state's bands lie at or near their edges, and where its own levels pointed to a narrower gap. So a place that symmetry doesn't fix is usually taken from those bands, and is only rough.", "Coordinates of k are in the reciprocal axes of the conventional cell."], "caution": "The crystal's structure or ground state is in some doubt; see the notes after the results.", "structure": {"cell": {"a": 11.08, "c": 3.642}, "sites": [["Ge", "8h", 0.1151, 0.2132, 0], ["Se", "8h", 0.1358, 0.6589, 0]], "relaxed_in": "r²SCAN+rVV10", "starting_structure": "a calculated one from the Alexandria database"}, "values": {"band_gap_eV": 1.54, "gap_type": "indirect", "valence_top_at": "near k = (0.32, 0.19, 0.05)", "conduction_bottom_at": "zone-boundary point k = (1, 0, 0)", "least_direct_gap_eV": 1.73, "least_direct_gap_at": "zone-boundary point k = (1, 0, 0)", "band_gap_with_spin_orbit_eV": 1.51}, "measured": ["Measured on GeSe (Pnma): band gap 1.08 eV (powder, optical reflectance).", "Measured on GeSe (orthorhombic, Pnma): band gap 1.16 eV.", "Measured on GeSe (Pnma): band gap 1.2 eV (optical).", "Measured on GeSe (orthorhombic layered, Pnma): smallest direct gap 1.21 eV (300 K, photoreflectance).", "Measured on GeSe (Pnma): smallest direct gap 1.15 eV (single crystal, room-temperature absorption)."], "ground_state": {"method": "r²SCAN+rVV10", "program": "dft", "energy_above_hull_meV_per_atom": 135, "band_gap_eV": 1.17, "magnetic_order": "none"}, "notes_on_the_results": {"notes": ["The gap with spin–orbit coupling is HSE06's, less the 0.03 eV that the coupling takes from the gap in r²SCAN on this structure.", "The remaining notes are on the crystal's structure and ground state.", "The crystal lies 135 meV per atom above another structure of this formula, one from Alexandria in space group R-3m, whose strongest bonds, judged by their lengths, form layers.", "Another structure of this formula, a measured one (COD 1528768) in space group Pnma, whose strongest bonds, judged by their lengths, form layers, lies 106 meV per atom below the crystal."]}, "run_times": {"this_property": ["HSE06 single point with band energies (8 atoms, 81 k-points, bands at 7 k-points): 31 s on 16 vCPUs (Intel Xeon).", "r²SCAN single point, 2 runs (8 atoms): 13 s (40 k-points) and 13 s (160 k-points) on 4 vCPUs (Intel Xeon).", "r²SCAN single point with band energies, 3 runs (8 atoms, 40 k-points): from 16 s (bands at 45 k-points) to 19 s (bands at 68 k-points) on 4 vCPUs (Intel Xeon), summing to 52 s.", "r²SCAN+SOC single point with band energies (8 atoms, 40 k-points, with a search for the band edges over many further k-points): 11 s on 16 vCPUs (AMD EPYC).", "Together these used 16 vCPU-minutes.", "Of these, the runs added for a study of the band edges with spin–orbit coupling (methods run: r²SCAN, r²SCAN+SOC) used 8.1 vCPU-minutes.", "A calculation may also rest on runs that weren't added for it."]}}